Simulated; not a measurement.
{"formula": "La2Pd6Si3", "space_group": "P-62m", "property": "relaxed structure and formation energy", "method": {"name": "r²SCAN", "program": "dft", "known_error": "On alloys and other crystals with few anions or none in our tests, it missed measured formation enthalpies by 0.05 eV per atom and volumes by 1.5% on average. Its competing phases and elements may have used any of our builds. Put on one zero, their energies agreed within 0.13 meV per atom in nine of ten, but about one magnetic run in fifty ended in another state."}, "notes": ["A learned potential took the relaxation's first steps, and DFT finished it. No distortion of lower symmetry was looked for, except any that an order of spins or orbitals brings, so the crystal may be unstable against one.", "The hull is built from a list of measured and predicted phases of these elements, in the same method. Most of those were relaxed by a learned potential and then loosely by DFT, which in a few left the potential's cell as it was.", "In our tests the cohesive energies of 22 transition metals missed by 0.4 eV per atom on average, and a compound carries its elements' errors in proportion.", "The states at the Fermi level are averaged over about 0.1 eV.", "A label such as Pd1 counts that element's sites, in the structure's order.", "The formation energy is relative to double hcp La, fcc Pd (ferromagnetic in r²SCAN, unlike the real metal; the moments lower that metal by about 10 meV per Pd atom) and diamond Si.", "Our list of phases has no other structure of this formula, so none was compared."], "values": {"formation_energy_eV_per_atom": -0.854, "energy_above_hull_meV_per_atom": 57, "cohesive_energy_eV_per_atom": 5.08, "band_gap_eV": 0.0, "states_at_fermi_level_per_eV_per_atom": 0.58, "unenhanced_sommerfeld_coefficient_mJ_per_K2_per_mol_of_atoms": 1.37, "density_g_per_cm3": 8.07, "volume_Å3_per_atom": 18.71, "magnetic_order": "none", "dimensions_of_bonding": 3, "is_polar": false, "nearest_neighbours_Å": {"Pd–Si": 2.44, "La–Pd": 3.01}, "neighbours": {"La": "9 Pd (3 at 3.01 and 6 at 3.36 Å) and 6 Si at 3.23 Å", "Pd1": "2 Si at 2.44 Å (128° apart), 6 Pd (2 at 2.70 and 4 at 2.98 Å) and 2 La at 3.01 Å", "Pd2": "3 Si (1 at 2.45 and 2 at 2.48 Å), 4 Pd at 2.98 Å and 4 La at 3.36 Å", "Si": "5 Pd (2 at 2.44, 1 at 2.45 and 2 at 2.48 Å) and 4 La at 3.23 Å"}, "lowest_mixture_of_other_formulas": [{"formula": "LaPd3Si", "space_group": "P4mm", "share_of_atoms": 0.455, "formation_energy_eV_per_atom": -0.915, "structure_is_by_analogy": true}, {"formula": "LaPd2Si2", "space_group": "I4/mmm", "share_of_atoms": 0.357, "formation_energy_eV_per_atom": -0.958, "structure_is_from": "the Materials Project"}, {"formula": "La3Pd20Si6", "space_group": "Fm-3m", "share_of_atoms": 0.188, "formation_energy_eV_per_atom": -0.812, "structure_is_from": "the Materials Project"}], "energy_above_that_mixture_meV_per_atom": 57}, "structure": {"cell": {"a": 7.373, "c": 4.371}, "sites": [["La", "2c", "1/3", "2/3", 0], ["Pd", "3f", 0.2112, 0, 0], ["Pd", "3g", 0.6897, 0, 0.5], ["Si", "3g", 0.357, 0, 0.5]], "relaxed_in": "r²SCAN", "before_relaxation": {"source": "a calculated one from the Alexandria database", "space_group": "P-62m", "cell": {"a": 7.409, "c": 4.389}, "sites": [["La", "2c", "1/3", "2/3", 0], ["Pd", "3f", 0.2131, 0, 0], ["Pd", "3g", 0.69, 0, 0.5], ["Si", "3g", 0.359, 0, 0.5]]}}, "notes_on_the_results": {"notes": ["No lower state came from starting with parallel or opposed spins."]}, "run_times": {"relaxation_and_ground_state": ["The learned potential PET-MAD, first guess at the structure, which DFT may not use (11 atoms): 15 s on 4 vCPUs (AMD EPYC).", "r²SCAN single point, 8 runs (11 atoms): from 14 s (200 k-points, light settings) to 45 s (200 k-points, spin-polarised, light settings) on 4 vCPUs (AMD EPYC), summing to 3.1 min.", "r²SCAN single point, 4 runs (22 atoms, spin-polarised, light settings): from 11 s (100 k-points) to 44 s (144 k-points) on 16 vCPUs (AMD EPYC), summing to 1.9 min.", "r²SCAN relaxation (11 atoms, 225 k-points, 6 steps): 12 s on 16 vCPUs (AMD EPYC).", "r²SCAN single point with band energies (11 atoms, 243 k-points, bands at 116 k-points): 11 s on 16 vCPUs (AMD EPYC).", "Together these used 50 vCPU-minutes."]}}